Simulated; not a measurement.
{"formula": "LaRuO4F", "space_group": "C2/m", "property": "band gap", "method": {"name": "HSE06, without phonons or spin–orbit coupling", "program": "dft", "known_error": "In our one test on a magnet of a 4d or 5d metal HSE06's gap was about 2 eV wider than the measured one, and in 44 magnetic insulators of 3d metals it missed by 0.7 eV on average."}, "notes": ["Whether the gap is direct is judged in the zone of the magnetic cell, which is twice as large as the crystal's primitive cell and folds its bands.", "An atomic sphere holds only a third to three quarters of a 4d or 5d ion's spin.", "The remaining notes are on the crystal's structure and ground state.", "r²SCAN can choose the wrong magnetic order, or give one to a crystal that really has none."], "caution": "The crystal's structure or ground state is in some doubt; see the notes after the results.", "values": {"band_gap_eV": 2.35, "gap_type": "direct", "least_direct_gap_eV": 2.35, "sizes_of_the_largest_moments_within_atomic_spheres_μB": {"Ru": 0.79, "O": 0.19}}, "structure": {"cell": {"a": 9.836, "b": 7.543, "c": 7.105, "beta": 105.62}, "sites": [["La", "4i", 0.2045, 0, 0.1067], ["Ru", "4i", 0.3518, 0, 0.7142], ["O", "4i", 0.2509, 0, 0.4736], ["O", "4i", 0.4676, 0, 0.2591], ["O", "8j", 0.1962, 0.3257, 0.1425], ["F", "4i", 0.0163, 0, 0.8249]], "relaxed_in": "r²SCAN", "starting_structure": "a calculated one from the Alexandria database"}, "ground_state": {"method": "r²SCAN", "program": "dft", "energy_above_hull_meV_per_atom": 94, "band_gap_eV": 1.03, "magnetic_order": "antiferromagnetic"}, "notes_on_the_results": {"notes": ["The remaining notes are on the crystal's structure and ground state.", "The ground state leaves out spin–orbit coupling, which is strong on Ru, and can change or remove the moments, and with them the order and any gap."]}, "run_times": {"this_property": ["HSE06 single point with band energies (28 atoms, 18 k-points, bands at 6 k-points, spin-polarised): 83 s on 16 vCPUs (AMD EPYC)."]}}